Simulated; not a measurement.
{"formula": "Dy2O3", "space_group": "Ia-3", "property": "point defect", "of": {"defect": "Sb on Dy's site", "site": ["Dy", "8a", 0, 0, 0]}, "method": {"name": "HSE06 supercell at one k-point, with the atoms relaxed from where r²SCAN left them after a search in PBEsol, and corrected for its size, with r²SCAN's changes of energy in a larger supercell of 160 atoms", "program": "VASP 6.6.1, with our DFT code for the band gap and the permittivities, and pydefect 0.10.1 for the correction", "known_error": "This sort of defect wasn't checked systematically, but donors' levels deeper than 0.1 eV were 0.3 eV from measured ones on average, and anion vacancies' 0.5 eV; those tests had no larger supercell and no relaxation in the hybrid. This method failed a later check on impurities of many sorts, though it would have passed without the cases in Ge. It missed 11 of 52 measured levels, and we allowed at most a fifth. With each missed one put at a band edge, it was off by 17% of the gap on average, and a guess of mid-gap by 24%. That leaves out 54 more, which it hadn't settled or hadn't been run for. Of the 33 in hosts other than Ge it missed 2, and was off by 9%, against that guess's 24%."}, "notes": ["Only the nearest neighbours are listed, so longer bonds may be left out. An element's sites are numbered in the order in which the structure lists them.", "The remaining notes are on the crystal's structure and ground state.", "Dy is calculated as trivalent, with its 4f electrons held in the core, so their moment and levels are left out. Its PAW file is pslibrary's, regenerated with an added f projector that was set by agreement with VASP.", "The gap in r²SCAN is usually too narrow, but the 4f levels that are left out, above all Pr's and Tb's, can really lie inside a wide gap, and make the real one narrower still."], "caution": "Some of these results are doubtful; see the notes after them.", "values": {"host_band_gap_eV": 5.48, "stable_charges": [2, 0, -2], "transition_levels": [{"charges": "+2/0", "above_valence_band_eV": 3.16, "below_conduction_band_eV": 2.33}, {"charges": "0/-2", "above_valence_band_eV": 4.5, "below_conduction_band_eV": 0.99}]}, "structure": {"cell": {"a": 10.598}, "sites": [["Dy", "8a", 0, 0, 0], ["Dy", "24d", 0.2825, 0, 0.25], ["O", "48e", 0.0986, 0.141, 0.6295]], "relaxed_in": "r²SCAN", "starting_structure": "a calculated one from the Materials Project"}, "ground_state": {"method": "r²SCAN", "program": "our DFT code", "energy_above_hull_meV_per_atom": 0, "magnetic_order_without_4f_moments": "none"}, "notes_on_the_results": {"notes": ["Charges from +2 to −2 were calculated, in a supercell of 80 atoms whose images lie 10.6 Å apart. There, at one mean-value k-point, away from Γ, VASP relaxed 31 defect structures with PBEsol, and then, with r²SCAN, the best at each charge that the defect held. A relaxation stops, often at its first step in the second functional, once it is predicted to gain under 4 meV more in the first or 8 meV in the second, and that gain is counted. One that runs out of steps may have up to 50 meV left. The size correction (after Kumagai and Oba) uses a static permittivity of 12.8. Each of two sites of Dy had its own search through the charges. The numbers here are for the site Dy1, on which the defect costs least in r²SCAN, to within 0.05 eV, at a charge of 0.", "VASP then relaxed the perfect cell and five of the defect's structures in HSE06, on the same lattice. The perfect cell's atoms moved by up to 0.01 Å, which gained 0.01 eV, and the defect's structures were given the same moves beforehand. The valence-band top is the perfect cell's highest level, moved by r²SCAN's step from its k-point to the true top, and the gap of 5.5 eV is HSE06's by our DFT code. The 4f electrons of Dy are held in the core, so any band edge, level or trapping that they would bring is left out.", "With r²SCAN, VASP also relaxed the states that are stable or nearly so in a larger supercell, of 160 atoms whose images lie 15.0 Å apart, and corrected them likewise. That changed their energies by −0.02 eV at +2, 0.00 eV at +1, 0.00 eV at 0, −0.03 eV at −1 and −0.09 eV at −2. HSE06 wasn't run in that cell, and its energies at those charges are given the same changes.", "As the Fermi level rises through the gap, the defect's charge goes from +2 to 0, then −2. (+2/0) lies 3.16 eV above the valence-band top and 2.33 eV below the conduction-band bottom. It takes more than one electron at once (negative U), and there the charge +1 lies 0.46 eV higher. (0/−2) lies 4.50 eV above the valence-band top and 0.99 eV below the conduction-band bottom. It takes more than one electron at once (negative U), and there the charge −1 lies 0.23 eV higher.", "Counting from the valence-band top, the study from r²SCAN's energies, in the same gap, has (+2/0) at 3.12 eV; (0/−2) at 4.54 eV.", "At a charge of +2, it has 6 O at 2.02 Å, where Dy had 6 O at 2.28 Å. At a charge of 0, it has 6 O at 2.25 to 2.38 Å, where Dy had 6 O at 2.28 Å. At a charge of −2, it has 3 O at 2.25 Å, where Dy had 6 O at 2.28 Å (of which 3 O are now 3.10 Å away), and lies 0.8 Å off the site.", "The defect's own relaxation in HSE06 gained 0.01 eV at +2, 0.02 eV at +1, 0.01 eV at 0, 0.02 eV at −1 and 0.01 eV at −2.", "The following capture's numbers are only for information, and aren't settled, since one of its two states isn't counted as stable. At a charge of +1 the defect can capture an electron from the conduction-band bottom, which frees 2.79 eV. The atoms then move, by 2.2 amu^½ Å in mass-weighted distance, and give 1.31 eV to phonons, so the emission peaks at 1.48 eV. Of that relaxation, 0.32 eV is the correction for the cell's size, mostly for the ions' polarisation beyond it. The motion and its forces are only those within the cell. By the forces that set off that motion, the phonons' mean energy is 57 meV, and so the Huang–Rhys factor is 23. That makes the band 0.64 eV wide at half its height in the cold, and 0.72 eV at 300 K. The two states' parabolas cross 0.42 eV up, which is the classical barrier to capture without light. Any error in HSE06's gap passes into these energies. This capture is at the level (+1/0), 2.70 eV above the valence-band top and 2.79 eV below the conduction-band bottom. That isn't among the levels above, since the state at a charge of +1 misses being stable by 0.46 eV where it comes nearest. In that state, with one unpaired electron, it has 6 O at 2.16 Å, where Dy had 6 O at 2.28 Å.", "The levels on the other site are only for information, and are from r²SCAN's energies in the first supercell, counted from HSE06's valence-band top. On Dy2 it costs 0.21 eV more in mid-gap, and has (+2/0) at 3.08 eV.", "HSE06 often makes so wide a gap too narrow, by a few tenths of an eV or, in the widest, by over 2 eV, so levels may lie further from one edge or both than is given, and one just inside the true gap may be missed.", "The functionals r²SCAN, HSE06 and DD-RSH-CAM agree that this defect can turn positive (a donor level) or negative (an acceptor level), and that it is stable at a charge of +2, 0 and −2. A level counts here however deep it is, and needn't dope the crystal. Of the levels that can be compared, (+2/0) differs most: r²SCAN, HSE06 and DD-RSH-CAM put it 57%, 58% and 62% of the way up their gaps, and differ by 5% of the gap. These results aren't independent: each hybrid starts from r²SCAN's structures and spins and tries no other charge, and r²SCAN takes HSE06's band edges.", "The remaining notes are on the crystal's structure and ground state.", "Only estimates put some other structures of this formula higher, so one may still be lower. They rest partly on a stored DFT result in VASP's r²SCAN+rVV10, shifted by a fit to the scale of our DFT code's r²SCAN, and partly on a structure that a learned potential relaxed, and DFT didn't."]}, "run_times": {"this_property": ["Our DFT code, r²SCAN single point (40 atoms, 3×3×3 k-mesh): 10 s on 4 vCPUs (AMD EPYC).", "Our DFT code, HSE06 single point with band energies (40 atoms, 2×2×2 k-mesh, bands at 2 k-points): 2.6 min on 16 vCPUs (AMD EPYC).", "Our DFT code, r²SCAN single point with band energies (40 atoms, 32 k-points, bands at 4 k-points): 18 s on 4 vCPUs (AMD EPYC).", "Our DFT code, r²SCAN DFPT Γ-point phonons, permittivity and Born charges with their ground state (40 atoms, 3×3×3 k-mesh): 9.3 min on 16 vCPUs (AMD EPYC).", "pydefect, finite-size charge corrections, 34 runs: 2 to 3 s each on 4 vCPUs (AMD EPYC), summing to 71 s.", "Its runs, timed or not, include those on the perfect crystal, and the semilocal search for the defect's structures."]}}